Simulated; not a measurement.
{"step": "Al(N(CH3)2)F* → AlF* + N(CH3)2*", "face": "CoAl(110)", "about": "Part of a network of reactions for the thermal atomic layer deposition of CoAl on itself. The slab was cut from the crystal at rev-vdW-DF2's lattice (a = 2.839 Å), and is 6.2 Å thick, with its lowest 50% of atoms held and Al and Co outermost. It's the face that NiAl and RhAl have lowest in rev-vdW-DF2, and its surface energy is 5% above that of CoAl's own lowest, (210), at the middle of the film's range of chemical potentials. In rev-vdW-DF2's tests of this slab with Cl, CO and an adatom, a finer k-mesh than the energies' moved an energy of adsorption by up to 0.02 eV (0.8%), a wider cell (where the site was the same) by 0.006 eV (0.3%), and more held layers by 0.04 eV (1.9%), where the percentages are of those energies' mean size. The clean slab has no moment in rev-vdW-DF2, but r²SCAN+rVV10 has a magnetic state that is 41 meV an atom lower, which isn't used.", "method": "Plane-wave PAW DFT in our DFT code. rev-vdW-DF2 made the structures and vibrations, from starts that learned potentials proposed, and r²SCAN+rVV10, optB88-vdW and RPBE are single points on those structures. optB88-vdW is close kin to rev-vdW-DF2, so their agreement shows little, and RPBE has no dispersion, so it binds large fragments too weakly. A star marks what is adsorbed. Each fragment is alone in its cell on a clean face, where a film that grows is crowded and rough. Energies are electronic, with no zero-point energy unless they say so. The slab is Al32Co32, with its lowest 32 atoms held, in a cell of 0.91 nm² by 22.5 Å, with a dipole correction. Its k-mesh is 2×2 shifted for structures and 3×3 shifted for energies, which are extrapolated from a Gaussian smearing of 0.2 eV. Each energy had a search for lower electronic states. rev-vdW-DF2's also tested for a magnet, and the other methods have spin only where it found one. Wavenumbers are with the slab held still, so by the reduced mass the stretch of a bond to one of its atoms is too low, by up to about half where that atom is much the lighter. Reactants and products are each at their lowest found, and apart, from runs that aren't among those timed here. Atoms count as bonded within 1.22 times the sum of their covalent radii plus 0.1 Å, and hollows of different stacking aren't told apart.", "search": "The learned potential PET-MAD began 18 scans and 40 guesses with the bonds half made, and refined the lowest, which it also tried at 24 other places. Another learned potential climbed from 32 copies of the lowest tops. DFT tried 2 of the lowest paths, and a lower one may exist. Moves between sites and conformers are taken to be faster than the step. One calculator jumped between all these structures, which is the likely cause of any warning on its trajectory's energy.", "known_errors": ["Against 15 barriers of small molecules on Ru, Rh, Ir and NiAl, derived from measurements (three are those of functionals that match molecular beams, one of them RPBE), the mean absolute error was 0.41 eV (46% of the mean size) in rev-vdW-DF2, 0.50 (55%) in r²SCAN+rVV10, 0.35 (39%) in optB88-vdW and 0.16 (18%) in RPBE. On average rev-vdW-DF2 put the 7 from the gas 0.56 eV (77%) too low, the 5 splittings on the surface 0.29 eV (31%) too low and the 3 recombinations 0.28 eV (22%) too high. In rev-vdW-DF2, 29 differences between them of over 0.2 eV (0.87 on average) were 58% off, and 86% had the right sign. So rev-vdW-DF2 missed our pass mark (0.2 eV and 25%, with differences under 50% off and 85% right in sign). RPBE met it. Trends between faces are barely tested. No measured case had a halogen, a precursor or a large ligand, or was on Mo or a silicide.", "In all 26 whole reactions that were checked against tabulated enthalpies (of metal halides, carbonyls and RuO₄), all four methods put the way from the gaseous precursor to the film too far uphill, by a mean 1.6 to 1.9 eV a molecule (47% to 57% of the mean size). Their spread doesn't show this error, and how it's shared among the steps is unknown.", "A random 162 steps were searched again on PET-MAD alone, about three times as hard and from another seed. In rev-vdW-DF2 its top was over 0.1 eV lower (about 14% of a typical barrier) in 24, and that much higher in 11. Only 10 of the lower ones were converged saddles that lead to the products, and those were at most 0.5 eV lower.", "As a test of the program alone, VASP made r²SCAN+rVV10 single points on the same structures for 1099 steps of smaller fragments without spin. Its barriers differed from our DFT code's by a mean 0.004 eV (0.6% of their mean size), and by at most 0.03."], "outcome": "The top is a saddle that was converged on DFT's forces, with a negative curvature along its mode. DFT relaxations from its two sides gave the structures before and after it. Those could stop at 0.05 eV/Å, so either may be a shelf and no true minimum.", "top_above_the_reactants_eV": {"rev-vdW-DF2": 0.52, "r²SCAN+rVV10": 0.36, "optB88-vdW": 0.59, "RPBE": 0.7, "range": "0.34 eV, 63% of their mean size (0.23 eV without RPBE)"}, "reaction_energy_eV": {"rev-vdW-DF2": 0.15, "r²SCAN+rVV10": -0.05, "optB88-vdW": 0.25, "RPBE": 0.35, "range": "0.40 eV, 200% of their mean size (0.30 eV without RPBE)", "signs": "differ"}, "rates": {"about": "By transition-state theory, at kT/h over the highest in free energy of the top and the two sides, with no tunnelling, diffusion or count of equivalent paths. Where two fragments meet, a constant is per site, and is to be multiplied by both coverages. The adsorbate's atoms vibrate harmonically on a rigid slab, with imaginary modes and those under 50 cm⁻¹ raised to that, which understates the entropy of what is loosely bound.", "°C": [200, 300, 400], "forward": {"rev-vdW-DF2_zero_point_change_to_the_top_eV": -0.04, "rev-vdW-DF2_prefactor_over_the_top_at_300_°C_per_s": "1.5e+12", "log10_rate_constant_per_s": {"rev-vdW-DF2": [7.0, 7.9, 8.6], "r²SCAN+rVV10": [8.7, 9.3, 9.8], "optB88-vdW": [6.3, 7.3, 8.1], "RPBE": [5.1, 6.4, 7.2], "range": [3.6, 2.9, 2.6], "range_without_RPBE": [2.4, 2.0, 1.7]}}, "backward": {"rev-vdW-DF2_zero_point_change_to_the_top_eV": 0.0, "rev-vdW-DF2_prefactor_over_the_top_at_300_°C_per_s": "3.9e+12", "log10_rate_constant_per_s": {"rev-vdW-DF2": [8.6, 9.3, 9.8], "r²SCAN+rVV10": [8.2, 9.0, 9.6], "optB88-vdW": [9.0, 9.6, 10.1], "RPBE": [8.8, 9.5, 10.0], "range": [0.8, 0.6, 0.5], "range_without_RPBE": [0.8, 0.6, 0.5]}}}, "in_rev-vdW-DF2": {"apart": {"Al(N(CH3)2)F*": "Al to 2 Al and 2 Co; N to 1 Al", "AlF*": "Al to 2 Al and 2 Co", "N(CH3)2*": "N to 1 Al and 1 Co; H to 1 Co"}, "along_the_path": {"before": {"eV_against_the_top_on_the_structures_mesh": -0.55, "parting_Al1–N6_Å": 1.93, "bonded": "Al to 2 Al and 2 Co; N to 1 Al"}, "top": {"eV_against_the_top_on_the_structures_mesh": 0.0, "parting_Al1–N6_Å": 2.35, "bonded": "Al to 2 Al and 2 Co; N to 1 Al"}, "after": {"eV_against_the_top_on_the_structures_mesh": -0.37, "parting_Al1–N6_Å": 3.3, "bonded": "Al to 2 Al and 2 Co; H to 1 Co; N to 1 Al and 1 Co"}}, "at_the_top": {"bonds_to_the_slab_Å": {"Al1–Co(s)": [2.39, 2.4], "Al1–Al(s)": [2.54, 2.94], "N6–Al(s)": [2.02]}, "own_bonds_Å": {"Al1–N6": 2.35, "C2–N6": 1.48, "N6–C7": 1.48, "Al1–F11": 1.67}, "bader_charge_e": 0.19, "bader_charges_e": {"Al1": 1.8, "C2": 0.29, "N6": -1.35, "C7": 0.29, "F11": -0.88}, "work_function_eV": {"clean": 5.0, "with_it": 4.81}, "d_band_centre_of_the_bonded_atoms_when_clean_eV": -0.72, "largest_move_of_a_slab_atom_Å": 0.11, "wavenumbers_cm-1": "157i 76 95 105 144 162 180 230 236 250 277 302 337 469 797 871 1000 1060 1082 1114 1176 1361 1382 1400 1423 1428 1446 2712 2899 2905 2959 2964 2975", "structure_Å": "Al1 0.00 0.00 1.76; C2 2.13 -2.33 2.51; H3 3.15 -2.61 2.83; H4 1.77 -3.13 1.82; H5 1.47 -2.33 3.39; N6 2.12 -1.01 1.84; C7 2.78 -0.05 2.76; H8 2.69 0.98 2.39; H9 2.29 -0.09 3.75; H10 3.85 -0.29 2.88; F11 -0.24 0.11 3.41; Al(s) 1.45 -1.02 -0.07; Al(s) -1.93 1.33 -0.02; Co(s) -1.05 -0.99 -0.15; Co(s) 0.54 1.31 -0.19"}}, "run_times": ["a search for a fragment's poses with the learned potential PET-MAD (75 atoms): 442 s on 16 vCPUs (Intel Xeon).", "a search for a step's saddles with the learned potential PET-MAD (75 atoms): 771 s on 16 vCPUs (AMD EPYC).", "rev-vdW-DF2 search for a saddle and its ends in our DFT code, with the learned potential PET-MAD choosing the steps (75 atoms): 373 s on 16 vCPUs (AMD EPYC).", "rev-vdW-DF2 relaxation of a slab in our DFT code (64 atoms): 17 s on 16 vCPUs (AMD EPYC).", "rev-vdW-DF2 single point on a slab in our DFT code, with a search for lower electronic states, 3 runs (64 to 75 atoms): 11 to 420 s each on 16 vCPUs (AMD EPYC, Intel Xeon).", "r²SCAN+rVV10 single point on a slab in our DFT code, with a search for lower electronic states, 2 runs (64 to 75 atoms): 62 to 86 s each on 16 vCPUs (AMD EPYC).", "optB88-vdW single point on a slab in our DFT code, with a search for lower electronic states, 2 runs (64 to 75 atoms): 23 to 67 s each on 16 vCPUs (AMD EPYC, Intel Xeon).", "RPBE single point on a slab in our DFT code, with a search for lower electronic states, 2 runs (64 to 75 atoms): 15 to 30 s each on 16 vCPUs (AMD EPYC, Intel Xeon).", "searches for saddles and their ends with a learned potential, and not DFT (75 atoms): 9 s on one shared H100.", "rev-vdW-DF2 force constants of an adsorbate by finite differences in our DFT code, 2 runs (75 atoms): 316 to 343 s each on 16 vCPUs (AMD EPYC, Intel Xeon)."]}